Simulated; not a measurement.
{"formula": "GdMnO3", "space_group": "Pnma", "property": "band gap and magnetic moments under pressure", "method": {"name": "r²SCAN+U (U = 1.7 eV on Mn), from cells of slightly less and more volume with the shape and atoms relaxed, at 0 K", "program": "dft", "known_error": "In our tests of r²SCAN on nine mostly stiff crystals without moments, the gap's dE/d ln V was on average 1.0 eV from the measured one and its dE/dP 7 meV per GPa, though a soft crystal's error per GPa can be many times that, and those tests say nothing of a magnet's slopes."}, "notes": ["The remaining notes are on the crystal's structure and ground state.", "In our tests on oxides, the gap in r²SCAN with a U missed measured ones by 0.5 eV on average, and was about as often too wide as too narrow.", "r²SCAN+U can choose the wrong magnetic order, or give one to a crystal that really has none."], "values": {"gap_slope_with_pressure_meV_per_GPa": -35.5, "gap_slope_with_log_volume_eV": 5.75, "least_direct_gap_slope_with_log_volume_eV": 5.7, "log_moment_slope_with_log_volume": 0.08, "hydrostatic_bulk_modulus_GPa": 162}, "measured": ["The measured bulk modulus is 175 GPa, at room temperature, by x-ray diffraction under pressure, on a powder (Agostinho Moreira et al., arXiv:1111.4855, 2011).", "A bulk modulus that is fitted to volumes under pressure depends on how fast the fit lets it rise with pressure, and can be off by several per cent. At room temperature it also tends to lie below its value at 0 K.", "Measured: bulk modulus 170 GPa (orthorhombic perovskite, powder, synchrotron XRD equation of state).", "Measured: bulk modulus 190 GPa (orthorhombic, synchrotron XRD).", "Measured: bulk modulus 175 GPa (orthorhombic perovskite, 300 K, synchrotron powder XRD in DAC)."], "structure": {"cell": {"a": 5.855, "b": 7.462, "c": 5.339}, "sites": [["Gd", "4c", 0.079, 0.25, 0.4832], ["Mn", "4a", 0, 0, 0], ["O", "4c", 0.4665, 0.25, 0.6061], ["O", "8d", 0.176, 0.5513, 0.7061]], "relaxed_in": "r²SCAN+U (U = 1.7 eV on Mn)", "starting_structure": "a measured one from the Crystallography Open Database"}, "ground_state": {"method": "r²SCAN+U", "program": "dft", "energy_above_hull_meV_per_atom": 0, "band_gap_eV": 0.47, "magnetic_order": "ferrimagnetic"}, "notes_on_the_results": {"notes": ["With 2% less and more volume (steps of 0.02 in ln V), and the shape and atoms relaxed, in the same magnetic order, the pressure changes by +3.42 and −3.07 GPa, which is a bulk modulus of 162 GPa. Each 1% of volume changes a by 0.50%, b by 0.17% and c by 0.33%.", "The r²SCAN+U gap changes by −116 meV when squeezed and by +114 meV when stretched, so dE/d ln V is 5.75 eV and dE/dP is −35.5 meV per GPa.", "The least direct gap changes by −115 meV when squeezed and by +113 meV when stretched, so its dE/d ln V is 5.70 eV and its dE/dP is −35.1 meV per GPa.", "The integral of the spin density's size, which is 2.24 μB per atom, changes by −0.16% when squeezed and by +0.16% when stretched, so d ln m/d ln V is 0.08. The net moment doesn't change."]}, "run_times": {"this_property": ["r²SCAN+U relaxation in a fixed cell, 6 runs (20 atoms, 160 k-points, spin-polarised): from 28 s (2 steps) to 56 s (5 steps) on 16 vCPUs (AMD EPYC), summing to 4.3 min.", "r²SCAN+U single point with band energies, 3 runs (20 atoms, 160 k-points, spin-polarised): from 22 s (bands at 56 k-points) to 25 s (bands at 43 k-points) on 16 vCPUs (AMD EPYC), summing to 71 s.", "Together these used 88 vCPU-minutes."]}}